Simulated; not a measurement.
{"formula": "Ca5Ag3", "space_group": "I4/mcm", "property": "surface energy and work function", "of": {"face": "(1 1 0)", "terminations": ["2 Ca, with Ca2Ag2 at 0.91 Å beneath it as cut", "Ag, with Ca4Ag2 at 1.40 Å beneath it as cut"]}, "method": {"name": "r²SCAN on a slab", "program": "dft", "known_error": "In our r²SCAN tests, work functions were 0.2 eV too low on average and up to 0.7 (37 faces of 16 crystals), and five elements' mean surface energies within 21% of measurement; compounds' are untested."}, "notes": ["The surface stress is rough: in our test on one face of a metal, it went from 0.8 to 1.9 N/m with the mesh and the thickness.", "The cut breaks 16.6 Ca–Ag (3.14 to 3.35 Å) and 7.1 Ca–Ca (3.67 to 3.81 Å) bonds per nm², for the two new faces together.", "The slab's two sides differ, so its energy and stress are their means, and any pair of numbers is in the order of the terminations.", "The slab is bare and stoichiometric. A learned potential (PET-OMat) chose its cut and starting positions, from which r²SCAN relaxed it, with its middle held. A reconstruction may have been missed, and no other thickness was tried."], "structure": {"cell": {"a": 7.951, "c": 14.966}, "sites": [["Ca", "4c", 0, 0, 0], ["Ca", "16l", 0.1692, 0.6692, 0.1451], ["Ag", "4a", 0, 0, 0.25], ["Ag", "8h", 0.3752, 0.8752, 0]], "relaxed_in": "r²SCAN", "starting_structure": "a measured one from the Crystallography Open Database", "slab": {"atoms": 32, "thickness_A": 11.2, "surface_cell": {"a": 9.36, "b": 9.36, "gamma": 106.2}}}, "values": {"mean_surface_energy_J_per_m2": 0.72, "work_function_eV": [2.84, 3.28], "mean_tensile_surface_stress_averaged_over_directions_N_per_m": 0.2, "outer_atoms_move_out_from_slab_middle_A": [{"Ca": -0.17}, {"Ag": -0.06}]}, "ground_state": {"method": "r²SCAN", "program": "dft", "energy_above_hull_meV_per_atom": 0, "magnetic_order": "none"}, "notes_on_the_results": {"notes": ["Another cut of this face gives 0.72 J/m², as the mean of its two sides.", "Another cut of this face gives 0.75 J/m²."]}, "run_times": {"this_property": ["The learned potential PET-OMat, first guess at the structure, which DFT may not use (16 atoms): 10 s on 4 vCPUs (AMD EPYC).", "The learned potential PET-OMat, screening and relaxations of candidate slabs, 3 runs (at most 112 atoms): from 57 s (1 face) to 4.2 min (13 faces) on 16 vCPUs (AMD EPYC), summing to 6.1 min.", "r²SCAN relaxation in a fixed cell, 7 runs (cell with vacuum): from 41 s (32 atoms, 25 k-points, 4 steps) to 4.8 min (64 atoms, 12 k-points, 5 steps) on 16 vCPUs (Intel Xeon), summing to 13 min.", "r²SCAN single point, 11 runs: from 28 s (32 atoms, 36 k-points, cell with vacuum) to 3.0 min (32 atoms, 42 k-points, cell with vacuum) on 16 vCPUs, summing to 13 min.", "Together these used 8.6 vCPU-hours.", "These runs were for 7 cuts of its faces together."]}}